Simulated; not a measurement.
{"formula": "Sr4BiI5", "space_group": "C2/m", "property": "point defect", "of": {"defect": "Sr vacancy", "site": ["Sr", "4i", 0.1651, 0, 0.1063]}, "method": {"name": "HSE06 supercell at one k-point, with the atoms held where r²SCAN+rVV10 left them after a search in PBEsol, and corrected for its size", "program": "VASP 6.6.1, with our DFT code for the band gap and the permittivities, and pydefect 0.10.1 for the correction", "known_error": "This sort of defect wasn't checked systematically, but donors' levels deeper than 0.1 eV were 0.3 eV from measured ones on average, and anion vacancies' 0.5 eV; it binds localised holes less deeply than our study in r²SCAN, by up to 2 eV in the widest gaps."}, "notes": ["Charges from +2 to −2 were calculated, in a supercell of 50 atoms whose images lie 12.5 Å apart. There, at one mean-value k-point, away from Γ, VASP relaxed 35 defect structures with PBEsol, and then, with r²SCAN+rVV10, the best at each charge that the defect held. A relaxation stops, often at its first step in the second functional, once it is predicted to gain under 4 meV more in the first or 8 meV in the second, and that gain is counted. One that runs out of steps may have up to 50 meV left. The size correction (after Kumagai and Oba) uses a static permittivity of 6.2 to 8.0 by axis. Of two sites it is on the one that is lowest at a charge of −2, by 0.14 eV in PBEsol. Its other charges were started only there, and on another site its levels may differ.", "The remaining notes are on the crystal's structure and ground state.", "Without spin–orbit coupling, the gap in r²SCAN+rVV10 of a compound of Pb, Bi or Po can be far wider than the real one, as it is in PbTe and Bi₂Te₃.", "With spin–orbit coupling a gap in r²SCAN+rVV10 is usually too narrow, so it needn't be nearer the real one than the gap without."], "caution": "Some of these results are doubtful; see the notes after them.", "values": {"host_band_gap_eV": 1.99, "stable_charges": [0, -1, -2], "further_charges_may_be_stable": true, "transition_levels": [{"charges": "0/-1", "above_valence_band_eV": null, "below_conduction_band_eV": null}, {"charges": "-1/-2", "above_valence_band_eV": 0.71, "below_conduction_band_eV": 1.28}]}, "structure": {"cell": {"a": 20.584, "b": 4.78, "c": 9.294, "beta": 106.03}, "sites": [["Sr", "4i", 0.1651, 0, 0.1063], ["Sr", "4i", 0.4955, 0, 0.7559], ["Bi", "2a", 0, 0, 0], ["I", "2c", 0, 0, 0.5], ["I", "4i", 0.3322, 0, 0.1509], ["I", "4i", 0.3278, 0, 0.6485]], "relaxed_in": "r²SCAN+rVV10", "starting_structure": "a calculated one from the Open Quantum Materials Database"}, "ground_state": {"method": "r²SCAN+rVV10", "program": "our DFT code", "energy_above_hull_meV_per_atom": 7, "magnetic_order": "none"}, "repeats": [{"of": "the study of a defect in HSE06", "report": ["Where the record gives no value, any figure that this repeat has for it isn't a value either.", "Our DFT code repeated one HSE06 run for each charge that counts, on the structure that was picked from VASP's runs, with its own PAW files. Counting from the valence-band top, it has (0/−1) not settled (not settled); (−1/−2) at 0.73 eV (0.71 eV). VASP's values are in brackets. The gap, the step from the supercell's k-point to the true valence-band top and the permittivity weren't repeated. Our DFT code's orbitals weren't examined, so VASP's runs decide which states count."], "run_times": {"this_calculation": ["Our DFT code, HSE06 single point, 3 runs (1 k-point): from 2.9 min (49 atoms, charged cell) to 10 min (49 atoms, spin-polarised, charged cell) on 16 vCPUs (Intel Xeon), summing to 16 min.", "pydefect, finite-size charge corrections, 2 runs: 2 s each on 4 vCPUs (Intel Xeon).", "Our DFT code, r²SCAN+rVV10 single point with band energies (10 atoms, 48 k-points, bands at 26 k-points): 10 s on 16 vCPUs (Intel Xeon).", "Together these used 4.3 vCPU-hours."]}}], "notes_on_the_results": {"notes": ["VASP then ran HSE06 on three of the defect's structures and on the perfect cell, with the atoms held. Those are the states that were stable in r²SCAN or might become so, and the hybrid hasn't tested any other charge. The valence-band top is the perfect cell's highest level, moved by r²SCAN's step from its k-point to the true top, and the gap of 2.0 eV is HSE06's by our DFT code. These values leave out spin–orbit coupling, which narrows the ground state's gap by 0.28 eV.", "As the Fermi level rises through the gap, the defect's charge goes from 0 to −1, then −2. (0/−1) isn't settled: at a charge of 0, a further hole may well be held like the one before it, but this method can't show by how much. (−1/−2) lies 0.71 eV above the valence-band top and 1.28 eV below the conduction-band bottom. It isn't known whether the defect can turn positive.", "Counting from the valence-band top, the study from r²SCAN+rVV10's energies, in the same gap, has (0/−1) not settled; (−1/−2) at 1.09 eV. That study's energy at a charge of −1 isn't plain r²SCAN's, whose self-interaction tends to spread a carrier. The trapped hole's energy is taken from its orbital, as calculated in the same structure without that carrier.", "At a charge of −2, its nearest Bi (at first 3.27 Å away) moves about 0.05 Å inwards, and its 5 nearest I (at first 3.28 to 3.39 Å away) move by up to 0.4 Å outwards. At a charge of −1, with one unpaired electron and 85% of the atoms' spin on one Bi, its nearest Bi (at first 3.27 Å away) moves about 0.05 Å inwards, and its 5 nearest I (at first 3.28 to 3.39 Å away) move by up to 0.3 Å outwards.", "With self-interaction taken out, the study in r²SCAN traps a hole 1.09 eV from the valence-band top, at a charge of −1. Methods can differ by half an eV or more on such a carrier, even on one structure.", "At a charge of +2 and 0 at least one starting structure didn't settle, or rearranged the whole cell, and is left out. At a charge of 0 or above, the vacancy's holes can bond the anions around it in many ways. So further starting structures brought those anions together, or moved one towards the empty site. The most promising new structures, if any, were also relaxed in r²SCAN+rVV10, and count where it finds them clearly lower. A still lower one isn't ruled out."]}, "run_times": {"this_property": ["Our DFT code, r²SCAN single point, 2 runs (10 atoms): 7 s (24 k-points) and 32 s (96 k-points) on 4 vCPUs.", "Our DFT code, r²SCAN single point with band energies (10 atoms, 24 k-points, bands at 74 k-points): 14 s on 16 vCPUs (Intel Xeon).", "Our DFT code, r²SCAN single point with band energies, 2 runs (10 atoms): 13 s (48 k-points, bands at 4 k-points) and 30 s (24 k-points, bands at 37 k-points) on 4 vCPUs (Intel Xeon).", "Our DFT code, HSE06 single point with band energies (10 atoms, 30 k-points, bands at 2 k-points): 2.5 min on 16 vCPUs (Intel Xeon).", "Our DFT code, r²SCAN DFPT Γ-point phonons, permittivity and Born charges with their ground state (10 atoms, 36 k-points, further k-points of its own for the field's response): 2.2 min on 16 vCPUs (Intel Xeon).", "pydefect, finite-size charge corrections, 34 runs: 1 to 8 s each on 4 vCPUs, summing to 80 s.", "Its runs, timed or not, include those on the perfect crystal, and the semilocal search for the defect's structures."]}}